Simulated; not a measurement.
{"formula": "Rb2MnP2S6", "space_group": "P2_1/c", "property": "lattice thermal conductivity", "of": {"temperature_K": 600}, "method": {"name": "the phonons' Boltzmann equation with three-phonon, four-phonon and isotope scattering but none by spins, and wave-like tunnelling between branches, on forces from r²SCAN+rVV10", "program": "The DFT code, phono3py 4.13 and FourPhonon 1.3, with our own scripts for the force constants", "known_error": "In our tests near 300 K, some in PBEsol, crystals that were too anharmonic for this method or had imaginary modes came out at 0.3 to 4 times the measured value."}, "notes": ["The forces are those of the antiferromagnetic state that was calculated, at 0 K. Heat that the spins carry is left out, and so is their scattering of phonons. That scattering would lower the lattice's part, above all where the spins are disordered. In our test at 300 K, MnF₂, MnO and MnTe, and NiO and Fe₂O₃ with a U, came out at 0.7 to 1.4 times their measured conductivities, but Cr₂O₃ at 3.4 times.", "An element's sites are numbered in the order in which the structure lists them.", "Wavevectors q are in the reciprocal axes of the conventional cell.", "The remaining notes are on the crystal's structure and ground state.", "Without a U, the gap in r²SCAN+rVV10 of a compound with moments on an open d shell can be several times too narrow.", "r²SCAN+rVV10 can choose the wrong magnetic order, or give one to a crystal that really has none."], "caution": "Some of these results are doubtful; see the notes after them.", "structure": {"cell": {"a": 6.124, "b": 12.239, "c": 8.991, "beta": 124.55}, "sites": [["Rb", "4e", 0.2949, 0.1745, 0.5244], ["Mn", "2a", 0, 0, 0], ["P", "4e", 0.3423, 0.5408, 0.3728], ["S", "4e", 0.0443, 0.0698, 0.7451], ["S", "4e", 0.2235, 0.6689, 0.4534], ["S", "4e", 0.4727, 0.0774, 0.2481]], "relaxed_in": "r²SCAN+rVV10", "starting_structure": "a measured one from the Crystallography Open Database"}, "values": {"conductivity_W_per_m_K": null}, "ground_state": {"method": "r²SCAN+rVV10", "program": "dft", "energy_above_hull_meV_per_atom": 0, "magnetic_order": "antiferromagnetic"}, "notes_on_the_results": {"notes": ["The conductivity isn't settled, since at 600 K the calculated widths of its phonons are on average 13.9% of their frequencies, and we trust this perturbation theory only up to 8%. Without four-phonon scattering, whose calculated rates are unsure once they are so high, the mean width would be 8.9%. The fitted force constants give no imaginary phonon.", "The solution itself came to 0.41 W/(m K), as a mean over directions. That and the figures below may be far off, and count as no values. In our tests, crystals that were too anharmonic mostly came out at 0.4 to 0.9 times their measured conductivities, but CuI at 4 times. The force constants were fitted to the forces in 36 randomly displaced supercells, with Born charges found by perturbation theory with PBEsol+U, on the crystal as relaxed in that, with a U of 3.9 eV on Mn.", "By direction, the solution came to 0.64 W/(m K) along a, 0.32 along b and 0.42 along c, and its principal values are 0.27, 0.32 and 0.64. The lowest lies 5° from the normal to a and b.", "The heat capacity is 1.58 MJ/(m³ K). In displacements as large as classical thermal motion's, the cubic forces are 26% of the harmonic ones. The strongest bonds set that figure, which says little of a loosely held atom. Over all the modes, most of which carry little heat, the phonons' widths are on average 13.9% of their frequencies, and would be 8.9% without four-phonon scattering. Four-phonon collisions make 32% of the scattering of those that carry the heat.", "Half of the heat is carried by phonons below 34 cm⁻¹, and nine tenths below 188, in a spectrum that reaches 636 and whose widest gap runs from 456 to 555. Half is carried by free paths of over 2.0 nm, in modes that hold 1.2% of the heat capacity. Half is carried by phonons that are faster than 1.8 km/s, and half by those that live longer than 1.4 ps. These medians follow whichever modes still carry the heat, so more scattering can raise them. Those figures are of the mean over directions. In the worst one, half of the heat is carried by modes that hold 0.19% of the heat capacity, and the carriers' velocities have a median component that way of 1.1 km/s, and their lifetimes a median of 2.9 ps. In the best, those are 1.1%, 1.6 km/s and 0.61 ps.", "By frequency, in steps of 100 cm⁻¹ from zero, the shares of the heat are 74, 17, 2, 0, 0, 2 and 5%. By branch, counted from the lowest at each wavevector, the first 6 carry 17, 18, 16, 3, 3 and 1%, and the other 60 together 41%.", "These are the 8 modes with the largest shares of the heat on this mesh of 315 wavevectors, each with its number of equivalent wavevectors, its frequency, speed and lifetime, and their joint share: branch 3 at q = (1/9, 0, 0), ×2, 29 cm⁻¹, 4.3 km/s, 4.8 ps, 4.1%; branch 3 at q = (0, 1/5, 0), ×2, 19 cm⁻¹, 3.3 km/s, 7.2 ps, 3.1%; branch 1 at q = (0, 0, 1/7), ×2, 12 cm⁻¹, 2.5 km/s, 9.3 ps, 2.7%; branch 2 at q = (1/9, 1/5, −1/7), ×4, 20 cm⁻¹, 2.5 km/s, 4.8 ps, 2.2%; branch 3 at q = (0, 0, 1/7), ×2, 20 cm⁻¹, 3.0 km/s, 5.2 ps, 2.1%; branch 2 at q = (0, 1/5, 1/7), ×4, 15 cm⁻¹, 2.1 km/s, 5.9 ps, 2.1%; branch 2 at q = (0, 1/5, 0), ×2, 11 cm⁻¹, 1.9 km/s, 12 ps, 1.7%; branch 3 at q = (0, 1/5, 1/7), ×4, 28 cm⁻¹, 2.8 km/s, 2.9 ps, 1.7%. The modes nearest Γ also stand for the longer waves that the mesh misses, so their shares, and those of the lowest frequencies, depend on the mesh. The four-phonon rates are sampled at random, so the lifetime and share of a mode that is scattered mostly that way can be far off.", "It would be 32% higher without four-phonon scattering, the same with one isotope of each element, and the same by relaxation times, which treat every collision as resisting the flow. Tunnelling between modes gives 52% of it, or 0.22 W/(m K), which is left out of the shares of the heat above. Our own correction for the longest sound waves, which phono3py's mesh samples poorly, gives 7% of the conductivity. In grains of 100 nm, whose walls scatter every phonon, it is 0.40 W/(m K), or 98% as much. That includes 0.22 W/(m K) of tunnelling, which was calculated again with the walls' scattering added to the modes' widths. Of the heat in those grains, tunnelling aside, half is carried below 38 cm⁻¹ and nine tenths below 201, and the lowest three branches carry 48%. With tunnelling, the conductivity within such a grain is 0.62 W/(m K) along a, 0.31 along b and 0.41 along c. Tunnelling isn't calculated again for the mean values without four-phonon scattering and with one isotope of each element, but is held at 0.22 W/(m K).", "By the fitted force constants, the lowest optical mode at Γ is 35 cm⁻¹, moving the atoms mostly along c, with 41% of its kinetic energy on S (14% on S2 and 13% on S1), 31% on Rb, 14% on Mn and 14% on P; and the lowest mode of the waves that double the cell, at q = (0, 1/2, 0), is 23 cm⁻¹, moving the atoms mostly along a, with 39% of its kinetic energy on S (13% on S3 and 13% on S2), 37% on Rb, 13% on P and 11% on Mn. Under 40 cm⁻¹ the fit can be off by tens of cm⁻¹, and can hide a weak instability. A mode can be low because its atoms are heavy, so these shares needn't show which atom is held most loosely.", "At 600 K its phonons are strongly damped. Heat then also shifts their frequencies, which is left out, and can change the value by a third or more.", "A separate calculation of its harmonic spectrum, by frozen waves, found no imaginary mode at its own wavevectors."]}, "run_times": {"this_property": ["Drawing of randomly displaced supercells: 2 s on 4 vCPUs (AMD EPYC).", "r²SCAN+rVV10 single point, 40 runs (spin-polarised): from 36 s (132 atoms, 2 k-points) to 3.0 min (220 atoms, 4 k-points) on 16 vCPUs, summing to 54 min.", "PBEsol+U single point, 2 runs (44 atoms, spin-polarised): 12 s (12 k-points) and 19 s (36 k-points) on 16 vCPUs (AMD EPYC).", "PBEsol+U relaxation (44 atoms, 12 k-points, spin-polarised, 7 steps): 20 s on 16 vCPUs (AMD EPYC).", "PBEsol+U single point with band energies, 2 runs (44 atoms, 36 k-points, spin-polarised): 48 s (bands at 25 k-points) and 73 s (bands at 57 k-points) on 16 vCPUs (AMD EPYC).", "PBEsol+U DFPT permittivity and Born charges with their ground state (44 atoms, 16 k-points, further k-points of its own for the field's response, spin-polarised): 1.9 min on 16 vCPUs (AMD EPYC).", "phono3py and FourPhonon, phonon Boltzmann transport with three-phonon scattering and randomly sampled four-phonon processes, after a fit of force constants to given forces (22 atoms, 315 three-phonon q-points): 6.2 min on 16 vCPUs (AMD EPYC).", "Together these used 17 vCPU-hours."]}}